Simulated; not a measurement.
{"formula": "VWPd4", "space_group": "P4/mmm", "property": "magnetic moments under pressure", "method": {"name": "r²SCAN, from cells of slightly less and more volume with the shape and atoms relaxed, at 0 K", "program": "dft", "known_error": "In our tests of r²SCAN on three strongly magnetic metals, the net moment's fall with pressure was within 12% of the measured one in two of them, but three times too small in YFe₂, and in 29 crystals whose d ln m/d ln V was 1 or more, another meta-GGA found no magnetic order in half, and typically differed by a factor of two in the rest."}, "notes": ["The values leave out spin–orbit coupling.", "The remaining notes are on the crystal's structure and ground state.", "r²SCAN can give a metal moments that are too large, or that the real one lacks, and can choose the wrong order."], "caution": "The crystal's structure or ground state is in some doubt; see the notes after the results.", "values": {"log_moment_slope_with_log_volume": 1.6, "hydrostatic_bulk_modulus_GPa": 197}, "structure": {"cell": {"a": 2.758, "c": 11.681}, "sites": [["V", "1a", 0, 0, 0], ["W", "1d", 0.5, 0.5, 0.5], ["Pd", "2g", 0, 0, 0.3353], ["Pd", "2h", 0.5, 0.5, 0.1569]], "relaxed_in": "r²SCAN", "starting_structure": "a calculated one from the Alexandria database"}, "ground_state": {"method": "r²SCAN", "program": "dft", "energy_above_hull_meV_per_atom": 48, "magnetic_order": "antiferromagnetic"}, "notes_on_the_results": {"notes": ["With 2% less and more volume (steps of 0.02 in ln V), and the shape and atoms relaxed, in the same magnetic order, the pressure changes by +4.15 and −3.71 GPa, which is a bulk modulus of 197 GPa. Each 1% of volume changes a by 0.33% and c by 0.35%.", "The integral of the spin density's size, which is 0.34 μB per atom, changes by −3.25% when squeezed and by +3.16% when stretched, so d ln m/d ln V is 1.60.", "The remaining notes are on the crystal's structure and ground state.", "In its magnetic order, a distortion strains the crystal by up to 0.4%, which is averaged out in the structure that is given."]}, "run_times": {"this_property": ["r²SCAN relaxation in a fixed cell, 8 runs (12 atoms, 486 k-points, spin-polarised): from 18 s (2 steps) to 82 s (3 steps) on 16 vCPUs, summing to 6.3 min."]}}